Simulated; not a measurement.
{"formula": "La2Rh5B4", "space_group": "Fmmm", "property": "surface energy and work function", "of": {"face": "(1 1 1)", "terminations": ["Rh, with La at 0.64 Å beneath it as cut", "La, with B at 0.29 Å beneath it as cut"]}, "method": {"name": "r²SCAN on a slab", "program": "dft", "known_error": "In our r²SCAN tests, work functions were 0.2 eV too low on average and up to 0.7 (37 faces of 16 crystals), and five elements' mean surface energies within 21% of measurement; compounds' are untested."}, "notes": ["The surface stress is rough: in our test on one face of a metal, it went from 0.8 to 1.9 N/m with the mesh and the thickness.", "The slab's two sides differ, so its energy and stress are their means, and any pair of numbers is in the order of the terminations.", "The slab is bare and stoichiometric. A learned potential (PET-OMat) chose its cut and starting positions, from which r²SCAN relaxed it, with its middle held. A reconstruction may have been missed, and no other thickness was tried."], "values": {"mean_surface_energy_J_per_m2": 1.8, "work_function_eV": [3.49, 2.69], "mean_tensile_surface_stress_averaged_over_directions_N_per_m": 2.0, "outer_atoms_move_out_from_slab_middle_A": [{"Rh": -0.13}, {"La": -0.09}]}, "structure": {"cell": {"a": 5.52, "b": 10.048, "c": 11.31}, "sites": [["La", "8i", 0, 0, 0.3571], ["Rh", "4a", 0, 0, 0], ["Rh", "8e", 0.25, 0.25, 0], ["Rh", "8f", 0.25, 0.25, 0.25], ["B", "16m", 0, 0.1626, 0.1293]], "relaxed_in": "r²SCAN", "starting_structure": "a measured one from the Crystallography Open Database", "slab": {"atoms": 33, "thickness_A": 13.3, "surface_cell": {"a": 5.73, "b": 6.29, "gamma": 77.8}}}, "ground_state": {"method": "r²SCAN", "program": "dft", "energy_above_hull_meV_per_atom": 0, "magnetic_order": "none"}, "notes_on_the_results": {"notes": ["The cut breaks 22.7 La–Rh (3.11 to 3.29 Å), 11.3 La–B (3.21 Å), 11.3 Rh–B (2.13 to 2.19 Å), 11.3 Rh–Rh (2.76 to 2.87 Å) and 5.7 La–La (3.23 to 3.67 Å) bonds per nm², besides 5.7 La–B (3.39 Å) contacts, for the two new faces together.", "Another cut of this face gives 1.8 J/m²."]}, "run_times": {"this_property": ["The learned potential PET-OMat, first guess at the structure, which DFT may not use (11 atoms): 11 s on 4 vCPUs (AMD EPYC).", "The learned potential PET-OMat, screening and relaxations of candidate slabs, 3 runs (at most 112 atoms): from 48 s (1 face) to 5.8 min (13 faces) on 16 vCPUs, summing to 8.0 min.", "r²SCAN relaxation in a fixed cell, 6 runs (cell with vacuum): from 21 s (22 atoms, 49 k-points, 5 steps) to 2.5 min (66 atoms, 24 k-points, 6 steps) on 16 vCPUs (AMD EPYC), summing to 8.3 min.", "r²SCAN single point, 11 runs: from 19 s (11 atoms, 1,200 k-points) to 2.8 min (66 atoms, 54 k-points, cell with vacuum) on 16 vCPUs (AMD EPYC), summing to 13 min.", "Together these used 7.7 vCPU-hours.", "These runs were for 6 cuts of its faces together."]}}